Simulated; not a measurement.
{"material": "amorphous Sb₃₃Ge₃₀S₃₇", "nominal_atomic_percent": {"Ge": 30.0, "S": 37.0, "Sb": 33.0}, "how_its_cells_were_made": "A learned potential (a NEP) cooled 6 melts of about 100 atoms (starting temperature 1200 K) at 0.7 K/ps, under 0.3 GPa, and another, PET-MAD, annealed them. VASP, in r²SCAN+rVV10 without spin, then relaxed each glass's atoms and volume at 0 K. The melts were cooled under a load, which was chosen to bring six trial glasses near their measured densities. So fast a quench leaves more disorder than a real glass has, and the composition may really crystallise or unmix.", "cell": "Number 2 of 6. One cell's values scatter about the glass's.", "atoms_in_the_cell": {"Ge": 31, "S": 38, "Sb": 34}, "structure": {"method": "A learned potential's quench, last relaxed in r²SCAN+rVV10 by our DFT code.", "cubic_cell_side_angstrom": 13.937, "positions_angstrom": {"Ge": [[4.59, 13.37, 4.07], [7.38, 9.63, 11.93], [1.18, 5.17, 12.94], [2.97, 1.44, 4.17], [3.37, 6.71, 6.28], [11.13, 11.57, 5.63], [2.39, 10.59, 6.39], [3.33, 9.61, 12.77], [1.84, 10.18, 0.73], [10.65, 4.91, 6.5], [4.77, 5.97, 13.46], [6.21, 4.47, 10.39], [2.89, 4.5, 9.21], [13.89, 10.12, 4.12], [0.41, 13.72, 10.94], [12.09, 12.37, 11.68], [5.28, 1.92, 7.24], [10.24, 3.61, 3.03], [2.04, 2.2, 8.62], [1.07, 0.02, 7.57], [11.11, 10.06, 10.78], [11.58, 4.96, 10.47], [8.7, 13.09, 10.9], [0.16, 8.67, 12.07], [11.56, 1.1, 6.35], [8.17, 0.66, 5.18], [3.81, 11.76, 11.72], [4.7, 7.24, 2.97], [8.56, 7.01, 9.66], [10.9, 3.38, 12.52], [8.62, 2.41, 12.43]], "S": [[3.35, 9.8, 8.22], [13.88, 10.42, 13.4], [2.49, 12.85, 6.11], [13.03, 8.96, 10.16], [2.23, 8.13, 11.49], [3.41, 9.88, 4.54], [0.02, 3.89, 0.66], [11.33, 13.16, 13.81], [9.43, 0.38, 7.08], [5.89, 5.56, 1.64], [3.25, 2.81, 2.28], [0.86, 2.0, 10.55], [4.02, 4.45, 11.15], [1.11, 5.88, 9.38], [2.68, 6.03, 0.58], [12.82, 13.54, 7.64], [11.43, 5.01, 4.37], [8.9, 11.15, 5.22], [1.94, 12.96, 12.48], [8.45, 1.4, 0.5], [10.75, 13.9, 10.57], [4.36, 5.19, 7.72], [7.47, 1.03, 11.02], [11.34, 6.96, 7.22], [7.1, 4.12, 12.5], [6.11, 0.12, 6.12], [4.14, 1.16, 9.06], [13.25, 6.85, 13.18], [6.57, 10.11, 9.84], [3.67, 2.77, 5.88], [9.36, 4.88, 9.74], [6.59, 7.05, 4.37], [3.55, 5.64, 4.29], [0.31, 9.91, 6.37], [1.43, 12.45, 9.25], [6.1, 0.14, 2.46], [6.37, 6.69, 10.09], [11.71, 9.67, 4.32]], "Sb": [[9.59, 8.09, 11.87], [8.8, 8.46, 2.93], [0.64, 6.59, 7.07], [1.33, 4.41, 2.76], [9.08, 8.08, 7.21], [11.72, 1.39, 2.59], [6.21, 2.3, 1.14], [8.52, 12.62, 3.23], [1.22, 8.34, 2.58], [12.59, 7.37, 1.64], [12.62, 1.62, 13.81], [5.37, 12.54, 13.73], [4.78, 1.22, 12.83], [11.92, 3.22, 8.12], [5.69, 10.69, 5.27], [11.5, 11.86, 2.09], [10.33, 10.48, 8.22], [5.58, 8.62, 13.67], [7.53, 2.93, 8.45], [4.03, 12.1, 9.07], [8.12, 11.84, 13.21], [0.17, 2.07, 4.29], [0.1, 12.68, 3.37], [2.27, 0.94, 0.32], [5.88, 8.03, 6.48], [7.86, 11.87, 8.62], [6.65, 10.43, 2.55], [10.39, 5.05, 0.74], [0.42, 3.68, 6.74], [7.96, 4.88, 6.38], [8.01, 6.72, 0.7], [10.7, 9.39, 0.8], [2.62, 12.48, 1.99], [7.78, 3.16, 4.13]]}}, "density": {"method": "The volume that VASP's r²SCAN+rVV10 gave after the learned potential's quench.", "known_error": "It was about 4% under the measured density in 32 chalcogenide glasses and films.", "g_per_cm3": 4.67}, "thermal_conductivity": {"method": "Calculated by the harmonic theory of Allen and Feldman, in r²SCAN+rVV10 without spin, by our plane-wave PAW DFT code. That relaxed the cell's atoms again at its volume, to 0.003 eV/Å, and found its force constants by perturbation theory, at 300 eV and Γ. They were interpolated to 4×4×4 wavevectors. The long-ranged forces of the Born charges are left out in this cell, where the filled and empty levels at that k-point, which may be a defect's, lie within 0.5 eV, and the levels there are smeared by 0.05 eV. A mode's diffusivity sums its couplings to the others by the heat flux, and we gave that sum's delta function a Gaussian's standard deviation of 0.45 meV, which is four spacings of the lower half of the modes. The modes have Bose–Einstein statistics, and the structure is frozen at every temperature. Anharmonicity, the long free paths of sound waves, any electrons' heat and a film's interfaces are left out.", "known_error": "It usually reads low, and it failed its check on changes. For about 35 chalcogenide glasses and films at room temperature, it gave a median of about 0.75 of the measured value, and 0.6 to 1.15 for eight in ten. Most bulk selenides read about 0.7, as did Ge₂Sb₂Te₅, the best-measured film, while one laboratory's films and two Te-rich glasses mostly read high. It followed the changes among bulk Ge–Ga–Se glasses, but among like tellurides it did worse than assuming none. Other temperatures are unchecked, and many such glasses soften or crystallise below 600 K.", "at_300_k_w_per_m_k": 0.196, "along_x_y_and_z_at_300_k_w_per_m_k": [0.209, 0.184, 0.195], "by_temperature_w_per_m_k": {"100 K": 0.173, "150 K": 0.186, "200 K": 0.192, "250 K": 0.194, "300 K": 0.196, "400 K": 0.198, "500 K": 0.199, "600 K": 0.199}}, "run_times": ["r²SCAN+rVV10 relaxation, perturbation theory and Allen–Feldman sums in our DFT code (103 atoms): 752 s on 16 vCPUs (AMD EPYC)."]}